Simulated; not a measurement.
{"formula": "Ra2AmS6", "space_group": "P4_2/nmc", "property": "band gap", "method": {"name": "HSE06, without phonons or spin–orbit coupling", "program": "our DFT code", "known_error": "We have no test on such magnets, and in our tests on four magnetic dioxides of actinides HSE06 missed the measured gap by 0.3 eV on average."}, "notes": ["The least direct gap is taken within one spin.", "With americium this gap may depend on the code: in our one test, of its diiodide, VASP's was 0.4 eV narrower than our DFT code's.", "HSE06's band edges were sought on its k-mesh, at points where the ground state's bands lie at or near their edges, and where its own levels pointed to a narrower gap. So a place that symmetry doesn't fix is usually taken from those bands, and is only rough.", "HSE06 with spin–orbit coupling isn't set up here for magnets.", "Spin–orbit coupling, which is left out, splits a partly filled f shell, and may change this gap markedly.", "Coordinates of k are in the reciprocal axes of the conventional cell.", "The remaining notes are on the crystal's structure and ground state.", "Nearly all the compounds of Am and Ra from which the hull is built are copies of like elements' compounds, so a missing competing phase is likelier than usual.", "A partly filled 5f shell has several states in r²SCAN, and a calculation can end in one that is up to 0.1 eV per atom above the lowest, with another gap and another ranking of the magnetic orders. In our tests against measurement, r²SCAN bound trivalent americium too weakly, by about 0.8 eV for each Am atom, and tetravalent by 0.4. So it can make americium divalent where it really isn't.", "The ground state's moments on americium are the spins alone, without the orbital moments that spin–orbit coupling brings. In trivalent americium, the usual kind, the orbital moment cancels the spin, so americium may really have no moment.", "r²SCAN puts the filled 5f levels of americium too high and the empty ones too low, so the real gap may be much wider than r²SCAN's.", "The ground state's two gaps alone don't show whether spin–orbit coupling has inverted the bands.", "r²SCAN+rVV10 can choose the wrong magnetic order, or give one to a crystal that really has none."], "caution": "The crystal's structure or ground state is in some doubt; see the notes after the results.", "values": {"band_gap_eV": 0.86, "gap_type": "indirect", "valence_top_at": "near k = (0.4, 0, 0.5)", "conduction_bottom_at": "near k = (0.26, 0, 0.5)", "least_direct_gap_eV": 0.9, "least_direct_gap_at": "near k = (0.37, 0, 0.5)", "band_gap_with_spin_orbit_eV": null}, "structure": {"origin_choice": 2, "cell": {"a": 5.514, "c": 16.05}, "sites": [["Ra", "4c", 0.75, 0.25, 0.1185], ["Am", "2a", 0.75, 0.25, 0.75], ["S", "4d", 0.25, 0.25, 0.2332], ["S", "8g", 0.25, 0.5629, 0.4163]], "relaxed_in": "r²SCAN+rVV10", "starting_structure": "a guess, made by putting other elements into another crystal's structure, with its cell estimated from like compounds, by learned potentials and a fit to DFT's volumes"}, "ground_state": {"method": "r²SCAN+rVV10", "program": "our DFT code", "energy_above_hull_meV_per_atom": 17, "band_gap_eV": 0.22, "band_gap_with_spin_orbit_eV": 0.21, "magnetic_order": "ferromagnetic", "kind_of_order_is_decided_in_this_method": false}, "notes_on_the_results": {"notes": ["At their nearest, the two edges' k-points lie 0.16 Å⁻¹ apart.", "Both edges belong to the majority spin.", "The remaining notes are on the crystal's structure and ground state.", "The magnetic order is undecided, since the lowest states are too close to rank with confidence."]}, "run_times": {"this_property": ["Our DFT code, HSE06 single point with band energies, 4 runs (18 atoms, 9 k-points, spin-polarised): from 13 min (bands at 10 k-points) to 19 min (bands at 12 k-points) on 32 vCPUs (Intel Xeon), summing to 67 min.", "Our DFT code, PBEsol+U single point, 6 runs (18 atoms, 9 k-points, spin-polarised): 32 to 67 s each on 4 vCPUs (Intel Xeon), summing to 5.4 min.", "Our DFT code, PBEsol+U search for the lowest filling of the orbitals (18 atoms, 9 k-points, spin-polarised, light settings): 5.4 min on 4 vCPUs (Intel Xeon).", "Together these used 36 vCPU-hours."]}}